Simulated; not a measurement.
{"formula": "NbNi15Ge4", "space_group": "P4/mmm", "property": "optical response and colour of a metal", "method": {"name": "r²SCAN", "program": "dft", "known_error": "In our tests on 21 metals, its reflectance near 633 nm missed the measured one by 4 percentage points in the median, but by 19 to 28 in copper, TiN and AuAl₂, and in an earlier test by 38 in VN."}, "notes": ["The spectrum is that of independent particles, without local fields or spin–orbit coupling. The free electrons' damping isn't calculated, but taken as 0.1 eV. The transitions between bands are smeared by 0.1 eV, and their lifetimes, which would smooth peaks and dips, are left out.", "A reflectance is a flat surface's at normal incidence, and the colour is that of its mirror reflection in daylight. They and ε are means over polarisations. The film is free-standing and has that mean ε, and the sunlight is AM1.5G. The sphere is far smaller than the wavelength, and a value for a range is a mean over photon energy.", "The lowest plasmon is taken as the first energy at which ε₁ rises through zero with an ε₂ under 2, or under 5 if that zero is sharp. The strongest peak of energy loss can lie far higher. Over 8 eV ε₁ often grazes zero, so the plasmon can be many eV wide, and another zero could have counted. Its energy hasn't been tested against measurement."], "values": {"unscreened_plasma_energy_of_free_electrons_eV": 1.91, "least_unscreened_plasma_energy_over_polarisations_eV": 1.25, "polarisation_of_plasmon_and_onset": "across c", "lowest_plasmon_eV": 18.07, "interband_onset_eV": null, "reflectance_percent": {"450 nm": 57, "550 nm": 63, "633 nm": 67, "650 nm": 68}, "permittivity_at_633_nm": {"ε1": -12, "ε2": 28}, "interband_ε2": {"0.5 eV": 28, "0.75 eV": 53, "1 eV": 61, "1.25 eV": 67, "1.5 eV": 54, "2 eV": 27, "3 eV": 14, "5 eV": 8.5}, "plasmonic_quality_−ε1/ε2_at_633_nm": 0.41, "colour_CIELAB": {"L*": 84, "a*": 1, "b*": 6, "C*": 6}, "sunlight_absorbed_by_an_opaque_piece_percent": 35, "daylight_through_a_10_nm_film_percent": 18, "width_of_hyperbolic_range_eV": 0.0, "absorption_of_a_small_sphere_in_water_um2_per_um3": {"400 to 700 nm": 14, "700 to 1350 nm": 2.4}, "mean_interband_ε2_from_800_to_2500_nm": 56}, "structure": {"cell": {"a": 3.561, "c": 17.718}, "sites": [["Nb", "1a", 0, 0, 0], ["Ni", "1c", 0.5, 0.5, 0], ["Ni", "2e", 0, 0.5, 0.5], ["Ni", "2h", 0.5, 0.5, 0.2025], ["Ni", "2h", 0.5, 0.5, 0.4006], ["Ni", "4i", 0, 0.5, 0.1031], ["Ni", "4i", 0, 0.5, 0.3018], ["Ge", "2g", 0, 0, 0.2054], ["Ge", "2g", 0, 0, 0.4018]], "relaxed_in": "r²SCAN", "starting_structure": "a calculated one from the Alexandria database"}, "ground_state": {"method": "r²SCAN", "program": "dft", "energy_above_hull_meV_per_atom": 4, "magnetic_order": "none"}, "notes_on_the_results": {"notes": ["The free electrons' plasma energy is 1.91 eV (2.2 across c and 1.3 along c). The plasmon is given for light polarised across c, where the crystal conducts best. That polarisation's ε₁ first rises through zero at 0.23 eV, but with an ε₂ of 57 that is too damped to count as a plasmon. The lowest zero that is sharp, or has little loss, is the plasmon at 18.07 eV.", "Up to 8 eV, the mean ε₂ of the transitions between bands has a local peak of 70 at 1.2 eV. For light polarised across c, the ε₂ of the transitions between bands is already over 1 at 0.3 eV, the lowest energy that is looked at, so no onset is given. A clear window, in which it stays under 1 just above the plasmon, is looked for only where the plasmon lies under 5 eV.", "The absorption of a small sphere of it in water has no strong, clear peak between 0.5 and 5 eV, but rises to 56 μm² per μm³ by 5 eV. The sphere's plasmon needs ε₁ near −3.5 and a small ε₂.", "From 4.96 eV to 5.31 eV, ε₁ is negative for one polarisation and positive for another, and that is the widest of several such stretches. But to count as hyperbolic it has to be larger in size than ε₂ in both, and no such range is 0.05 eV wide. Within that stretch it comes nearest at 5.14 eV, where ε is −0.44 + 8.3i across c and 0.50 + 9.3i along c."]}, "run_times": {"this_property": ["r²SCAN single point with independent-particle optics (20 atoms, 288 k-points, 327 bands, k·p interpolation between the k-points): 7.5 min on 4 vCPUs (Intel Xeon)."]}}